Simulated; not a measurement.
{"formula": "CaRhAlSi2", "space_group": "I-4m2", "property": "orbital make-up of the electronic states", "method": {"name": "r²SCAN, with Löwdin's projections of the states", "program": "our DFT code", "known_error": "In our tests on 61 crystals, our DFT code and VASP agreed within 0.05 eV on a centre and 1 point on a share nine times in ten, but another choice of orbitals often changes a share by 10 to 60% of itself, and typically moves a centre by 0.1 eV, or by 0.3 for an early metal's d and 0.7 for a metal's p."}, "notes": ["Our DFT code projects the states on free atoms' orbitals, made orthogonal by Löwdin's method, and our own script averages over energy, so counts and shares are approximate.", "A shell's centre is the mean energy of the middle 80% of its filled states, over all its element's atoms, and its marks are the means around their 10% and 90% points. Its count includes its share of the bonds, so a formally empty shell has one too.", "Energies are from the Fermi level, and states are counted down to −12 eV, or −17 for Al 3p and Si 3p. A shell may have gaps between its marks, so its centre is a mean and needn't be a level. Weight in a distant band can pull a mark far out, and the centre too.", "Densities of states are of both spins, and are converged to about 5%, except beside narrow peaks and in dips. Those at the Fermi level are averaged over about 0.1 eV, so beside a steep edge they take in its tail.", "The rest of the states lies in shells that aren't named, such as most elements' outer s, or in no orbital, as between the atoms. Most metals' empty p shells aren't projected on, so their neighbours' counts and shares take in part of that weight.", "The empty d shell of Ca is projected on for the shares, and not for the counts.", "The d shell of Ca is wide enough to take in part of the neighbours' states, so its weight at the Fermi level can be too high."], "values": {"filled_shells": {"Rh 4d": {"electrons_per_atom": 8.5, "centre_eV": -2.81, "lower_mark_eV": -4.9, "upper_mark_eV": -0.9}, "Al 3p": {"electrons_per_atom": 2.3, "centre_eV": -4.45, "lower_mark_eV": -9.3, "upper_mark_eV": -1.1}, "Si 3p": {"electrons_per_atom": 3.2, "centre_eV": -3.47, "lower_mark_eV": -6.9, "upper_mark_eV": -0.7}}, "states_at_the_fermi_level_per_eV_per_atom": 0.25, "mean_states_per_eV_per_atom_in_ranges_from_the_fermi_level": {"−1.5 to 0 eV": 0.51, "−0.3 to 0 eV": 0.41, "0 to 0.3 eV": 0.22, "0 to 1.5 eV": 0.22}, "shares_at_the_fermi_level_percent": {"Rh 4d": 32, "Si 3p": 32, "Ca 3d": 18, "Al 3p": 7, "the rest": 10}, "states_at_the_fermi_level_per_eV_per_atom_of_its_element": {"Ca 3d": 0.22, "Rh 4d": 0.4, "Al 3p": 0.091, "Si 3p": 0.2}}, "structure": {"cell": {"a": 3.992, "c": 10.631}, "sites": [["Ca", "2a", 0, 0, 0], ["Rh", "2c", 0, 0.5, 0.25], ["Al", "2d", 0, 0.5, 0.75], ["Si", "4e", 0, 0, 0.3872]], "relaxed_in": "r²SCAN", "starting_structure": "a calculated one from the Alexandria database"}, "ground_state": {"method": "r²SCAN", "program": "our DFT code", "energy_above_hull_meV_per_atom": 0, "magnetic_order": "none"}, "notes_on_the_results": {"notes": ["Within 1.5 eV of the Fermi level the density of states, per eV and atom and averaged over about 0.1 eV, is highest (0.78) at the lower end of that range. Within 1.5 eV of the Fermi level it is lowest (0.20) at +1.15 eV."]}, "run_times": {"this_property": ["Our DFT code, r²SCAN single point with density of states, 2 runs (5 atoms, 10×10×10 k-mesh, 18×18×18 k-mesh for the density of states): 40 to 51 s each on 4 vCPUs (AMD EPYC).", "Of these, the runs added for the analysis of the shells (methods run: r²SCAN) used 2.7 vCPU-minutes.", "Of these, the runs added for the analysis of the Fermi level (methods run: r²SCAN) used 3.4 vCPU-minutes.", "A calculation may also rest on runs that weren't added for it."]}}